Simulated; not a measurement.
{"formula": "ZrFeRu2C", "space_group": "P4/mmm", "property": "Bader charges", "method": {"name": "r²SCAN, with Bader's analysis of the density", "program": "our DFT code", "known_error": "In our tests on over 100 crystals, our DFT code's and VASP's mean charges of an element differed by 0.01 e in the median, and by about 0.3 e at most, in perchlorates, where our DFT code's match a calculation with all the electrons."}, "notes": ["A Bader charge is not an oxidation state: in a salt it's usually smaller, and in an alloy it also counts how the atoms share the space.", "Our own script averages the atoms' charges, and gives any maximum of the density on a bond between two like atoms of a non-metal or metalloid to those atoms.", "Electrons between the atoms, as in an electride, count as an atom's unless the density has a maximum there.", "The remaining notes are on the crystal's structure and ground state.", "r²SCAN puts the magnetic metals Cr, Fe and Co too low in energy beside many of their compounds, so one that has been made can seem unstable, most of all where that element is among its competing phases.", "r²SCAN can give a metal moments that are too large, or that the real one lacks, and can choose the wrong order."], "values": {"mean_charges_e": {"Zr": 1.69, "Fe": 0.26, "Ru": -0.4, "C": -1.16}, "mean_basin_volumes_Å3": {"Zr": 12.7, "Fe": 11.6, "Ru": 16.4, "C": 8.1}}, "structure": {"cell": {"a": 4.087, "c": 3.898}, "sites": [["Zr", "1a", 0, 0, 0], ["Fe", "1c", 0.5, 0.5, 0], ["Ru", "2e", 0, 0.5, 0.5], ["C", "1d", 0.5, 0.5, 0.5]], "relaxed_in": "r²SCAN", "starting_structure": "a calculated one from the Alexandria database"}, "ground_state": {"method": "r²SCAN", "program": "our DFT code", "energy_above_hull_meV_per_atom": 127, "magnetic_order": "antiferromagnetic"}, "run_times": {"this_property": ["Our DFT code, r²SCAN single point with Bader charges (10 atoms, 648 k-points, spin-polarised): 2.4 min on 4 vCPUs (Intel Xeon)."]}}